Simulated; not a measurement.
{"formula": "CaRhTeO6", "space_group": "P-31c", "property": "electric field gradients and quadrupole couplings", "method": {"name": "r²SCAN", "program": "dft", "known_error": "In our tests on 74 crystals, none a known magnet or with a U, 83 quadrupole couplings lay typically 10% from the measured ones, but small ones can be far off, and in four salts with nearly degenerate d orbitals Fe's Mössbauer splittings were mostly 1.6 to 3 times too large."}, "notes": ["The gradients are for atoms at rest. Vzz is the tensor's principal value of largest size. A coupling is the size of eQVzz/h, for the isotope's tabulated quadrupole moment Q (Stone, IAEA, INDC(NDS)-0833, 2021).", "Spin–orbit coupling is left out, which can move the gradients at and beside Te. In our tests it moved some heavy elements' by next to nothing, and Bi's in Bi₂Se₃ by over half.", "The remaining notes are on the crystal's structure and ground state.", "The magnetic orders were compared without spin–orbit coupling, which is strong on Rh, and can change which is lowest.", "r²SCAN can choose the wrong magnetic order, or give one to a crystal that really has none."], "caution": "Some of these results are doubtful; see the notes after them.", "structure": {"cell": {"a": 5.178, "c": 10.044}, "sites": [["Ca", "2b", 0, 0, 0], ["Rh", "2c", "1/3", "2/3", 0.25], ["Te", "2d", "2/3", "1/3", 0.25], ["O", "12i", 0.0073, 0.3696, 0.6433]], "relaxed_in": "r²SCAN", "starting_structure": "a calculated one from the Alexandria database"}, "values": {"sites": {"Ca": {"Vzz_1e21_V_per_m2": -1.56, "asymmetry": 0.82, "isotope": "43Ca", "quadrupole_coupling_size_MHz": 1.53, "highest_NQR_line_MHz": 0.305}, "Rh": {"Vzz_1e21_V_per_m2": -17.8, "asymmetry": 0.08}, "Te": {"Vzz_1e21_V_per_m2": 9.62, "asymmetry": 0.18}, "O": {"Vzz_1e21_V_per_m2": -12.1, "asymmetry": 0.66, "isotope": "17O", "quadrupole_coupling_size_MHz": 7.49, "highest_NQR_line_MHz": 2.1}}}, "ground_state": {"method": "r²SCAN", "program": "dft", "energy_above_hull_meV_per_atom": 16, "magnetic_order": "ferromagnetic", "kind_of_order_is_decided_in_this_method": false}, "notes_on_the_results": {"notes": ["By Löwdin's projections, O's p orbital along the axis of Vzz holds 1.87 electrons, and the two across it 1.57 each on average. These counts move charge from anions to cations, so they compare only between sites with like neighbours, and to about 0.03 electron. In our tests such counts followed large changes of a gradient, but not always those of about 10%.", "The gradients are those of the magnetic state, whose order, uneven filling of the orbitals or slight distortion can give a site a gradient or an asymmetry that the structure's symmetry forbids. Where it makes a site's atoms differ, the largest is given. Vzz runs from −12.1 to +7.5 at O. An NQR line leaves out the hyperfine field of that order, which would split it.", "Where the asymmetry is near 1, Vzz's sign and axis say little.", "The remaining notes are on the crystal's structure and ground state.", "The magnetic order is undecided, since the lowest states are too close to rank with confidence.", "The gap depends on the order: in r²SCAN and on the same k-points, another state, with opposed spins and no net moment, has a gap that is 0.12 eV wider.", "A distortion to a lower symmetry strains the crystal by up to 1.3% and shifts atoms by up to 0.05 Å, which is averaged out in the structure that is given.", "Without a U, the gap in r²SCAN of a compound with moments on an open d shell can be several times too narrow."]}, "run_times": {"this_property": ["r²SCAN single point with electric field gradients (18 atoms, 180 k-points, spin-polarised): 27 s on 16 vCPUs (AMD EPYC).", "r²SCAN single point (18 atoms, 180 k-points, spin-polarised): 33 s on 16 vCPUs (AMD EPYC).", "Together these used 16 vCPU-minutes."]}}